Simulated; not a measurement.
{"formula": "Ba12Pd5Ag", "space_group": "C2/m", "property": "plasma frequency and Fermi velocity", "method": {"name": "r²SCAN+rVV10", "program": "The DFT code and BoltzTraP2 26.3.1", "known_error": "In our tests on 28 metals, its plasma frequencies missed the measured ones by 13% in the median and were mostly too high, most of all in the magnets Fe and FeSn, at 1.7 and 2.6 times the measured."}, "notes": ["BoltzTraP2 interpolated the bands from 202 irreducible k-points. The sums over the Fermi surface are at 300 K, without spin–orbit coupling. The plasma frequency is Drude's, unscreened. All electrons are taken to have one mean free path λ, which isn't calculated. Correlations that make electrons heavier are left out."], "structure": {"cell": {"a": 7.968, "b": 13.81, "c": 15.253, "beta": 79.95}, "sites": [["Ba", "4i", 0.1118, 0, 0.6179], ["Ba", "4i", 0.2958, 0, 0.1134], ["Ba", "8j", 0.2046, 0.1665, 0.8865], ["Ba", "8j", 0.1347, 0.3257, 0.6179], ["Pd", "2a", 0, 0, 0], ["Pd", "4g", 0, 0.3332, 0], ["Pd", "4h", 0, 0.1666, 0.5], ["Ag", "2d", 0, 0.5, 0.5]], "relaxed_in": "r²SCAN+rVV10", "starting_structure": "a calculated one from the Alexandria database"}, "values": {"plasma_frequency_eV": 2.02, "rms_fermi_velocity_1e5_m_per_s": 3.55, "resistivity_times_mean_free_path_1e-16_ohm_m2": 44.6, "lowest_plasma_frequency_eV": 1.79, "highest_plasma_frequency_eV": 2.42, "resistivity_times_mean_free_path_along_best_axis_1e-16_ohm_m2": 32.9, "resistivity_times_mean_free_path_along_worst_axis_1e-16_ohm_m2": 54.7}, "ground_state": {"method": "r²SCAN+rVV10", "program": "dft", "energy_above_hull_meV_per_atom": 15, "magnetic_order": "none"}, "notes_on_the_results": {"notes": ["The plasma frequency is 2.42 eV along c, 1.79 along b and 1.79 normal to the bc plane, with a root mean square of 2.02. On their own k-mesh, these sums have 0.57 states per eV and atom at the Fermi level.", "The resistivity times λ is 32.9 × 10⁻¹⁶ Ω m² along c, 54.0 normal to the bc plane and 54.7 along b, with a harmonic mean of 44.6."]}, "run_times": {"this_property": ["r²SCAN+rVV10 single point with band energies, 5 runs (18 atoms, 60 k-points): from 25 s (bands at 32 k-points) to 86 s (bands at 320 k-points) on 16 vCPUs (AMD EPYC), summing to 4.6 min.", "BoltzTraP2, band interpolation and Boltzmann transport, 3 runs (18 atoms): from 3 s (12 bands, 32 irreducible k-points) to 4 s (13 bands, 202 irreducible k-points) on 4 vCPUs (AMD EPYC), summing to 10 s.", "Together these used 74 vCPU-minutes."]}}